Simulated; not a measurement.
{"formula": "MgF2", "space_group": "P4_2/mnm", "property": "the elastic constants, and the bulk, shear and Young's moduli", "method": {"name": "small strains, starting from the crystal as relaxed in PBEsol", "program": "our DFT code", "run_in": "PBEsol", "as_run": ["Our DFT code strained the relaxed crystal, in PBEsol."], "in_general": "The cell is strained slightly along each independent direction, its atoms are relaxed, and the elastic constants are read from the stresses, in the ground state's own method and magnetic order. The moduli are Hill's means for a dense polycrystal at 0 K. They say how a perfect crystal gives at first, and nothing of when it yields or breaks. Our DFT code, VASP or ABINIT gives the forces and stresses, and our own scripts fit the constants to them. Outside our DFT code they also relax the atoms, and they correct VASP's stress for its cutoff."}, "notes": ["Our DFT code strained the relaxed crystal, in PBEsol."], "structure": {"cell": {"a": 4.639, "c": 3.063}, "sites": [["Mg", "2a", 0, 0, 0], ["F", "4f", 0.3034, 0.3034, 0]], "relaxed_in": "PBEsol", "starting_structure": "a measured one from the Crystallography Open Database"}, "values": {"bulk_modulus_in_GPa": 98, "shear_modulus_in_GPa": 51, "Young's_modulus_in_GPa": 129}, "notes_on_the_results": {"notes": ["Elastic constants in GPa (atoms relaxed under strains of about 1%, x along a and y in the plane of a and b): C₁₁ = 133, C₁₂ = 87.8, C₁₃ = 62.1, C₃₃ = 195, C₄₄ = 51.6, C₆₆ = 94.0.", "A polycrystal, by Hill's mean: bulk modulus 97.9 GPa, shear modulus 50.6 GPa, Young's modulus 129 GPa, Poisson's ratio 0.28."]}, "run_times": {"this_calculation": ["Our DFT code, PBEsol relaxation in a fixed cell for the elastic constants, 4 runs (6 atoms, 300 k-points): from 4 s (3 steps) to 14 s (5 steps) on 4 vCPUs (Intel Xeon), summing to 29 s."]}}